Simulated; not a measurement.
{"formula": "KSiSe3", "space_group": "P-1", "property": "relaxed structure and formation energy", "method": {"name": "r²SCAN+rVV10", "program": "dft"}, "notes": ["A learned potential took the relaxation's first steps, and DFT finished it. No distortion of lower symmetry was looked for, except any that an order of spins or orbitals brings, so the crystal may be unstable against one.", "The hull is built from a list of measured and predicted phases of these elements, in the same method. Most of those were relaxed by a learned potential and then loosely by DFT, which in a few left the potential's cell as it was.", "A label such as Se1 counts that element's sites, in the structure's order.", "The formation energy is relative to bcc K, diamond Si and trigonal Se.", "Our list of phases has no other structure of this formula, so none was compared.", "The gap in r²SCAN+rVV10 is typically 20 to 30% too narrow, by our tests."], "structure": {"cell": {"a": 6.721, "b": 7.188, "c": 7.106, "alpha": 104.71, "beta": 101.94, "gamma": 114.8}, "sites": [["K", "2i", 0.2232, 0.3396, 0.1893], ["Si", "2i", 0.1461, 0.8871, 0.4382], ["Se", "2i", 0.1995, 0.6647, 0.6042], ["Se", "2i", 0.2515, 0.224, 0.6883], ["Se", "2i", 0.2915, 0.8952, 0.1882]], "relaxed_in": "r²SCAN+rVV10", "before_relaxation": {"source": "a calculated one from the Alexandria database", "space_group": "P-1", "cell": {"a": 6.852, "b": 7.268, "c": 7.493, "alpha": 104.93, "beta": 103.15, "gamma": 114.36}, "sites": [["K", "2i", 0.211, 0.3422, 0.1869], ["Si", "2i", 0.1477, 0.8909, 0.4444], ["Se", "2i", 0.2028, 0.6652, 0.5981], ["Se", "2i", 0.2486, 0.2235, 0.6906], ["Se", "2i", 0.2962, 0.9077, 0.2094]]}}, "values": {"formation_energy_eV_per_atom": -0.824, "energy_above_hull_meV_per_atom": 31, "cohesive_energy_eV_per_atom": 3.59, "band_gap_eV": 1.8, "gap_is_direct": false, "least_direct_gap_eV": 1.97, "density_g_per_cm3": 3.59, "volume_Å3_per_atom": 28.16, "magnetic_order": "none", "dimensions_of_bonding": 3, "is_polar": false, "nearest_neighbours_Å": {"Si–Se": 2.2, "K–Se": 3.31}, "neighbours": {"K": "9 Se at 3.31 to 3.87 Å [1 more Se at 4.41 Å]", "Si": "4 Se at 2.20 to 2.33 Å [SiSe₄ tetrahedron, angles 95 to 118°]", "Se1": "1 Si at 2.31 Å, 1 Se at 2.50 Å (Si–Se–Se 95°) and 3 K (1 at 3.34, 1 at 3.45 and 1 at 3.87 Å)", "Se2": "2 Si at 2.32 and 2.33 Å (85° apart) and 3 K (1 at 3.33, 1 at 3.51 and 1 at 3.83 Å)", "Se3": "1 Si at 2.20 Å and 3 K (1 at 3.31, 1 at 3.41 and 1 at 3.83 Å)"}, "shortest_distances_of_other_pairs_Å": {"Si–Si": 3.15, "K–Si": 3.98}, "lowest_mixture_of_other_formulas": [{"formula": "K2Si2Se5", "space_group": "P2_1/c", "share_of_atoms": 0.9, "formation_energy_eV_per_atom": -0.95, "structure_is_by_analogy": true}, {"formula": "Se", "share_of_atoms": 0.1}], "energy_above_that_mixture_meV_per_atom": 31}, "notes_on_the_results": {"notes": ["Through its 4 Se, Si shares an edge with 1 Si. That count leaves out K.", "No moments survive from a start with parallel spins.", "The band gap is indirect, from the zone-boundary point k = (0.5, 0, −0.5) to a point near k = (0, 0.13, 0.08). The least direct gap lies at the zone-boundary point k = (0, 0, 0.5). Here k is in the reciprocal axes of the conventional cell."], "on_the_method": {"known_error": "On compounds with a large volume per atom in our tests, it missed measured formation enthalpies by 0.06 eV per atom and volumes by 1.7% on average. Its competing phases and elements may have used any of our builds. Put on one zero, their energies agreed within 0.13 meV per atom in nine of ten, but about one magnetic run in fifty ended in another state."}}, "run_times": {"relaxation_and_ground_state": ["The learned potential PET-MAD, first guess at the structure, which DFT may not use (10 atoms): 11 s on 4 vCPUs (AMD EPYC).", "r²SCAN+rVV10 single point, 2 runs (10 atoms): 29 s (36 k-points, spin-polarised) and 53 s (150 k-points) on 4 vCPUs (Intel Xeon).", "r²SCAN+rVV10 relaxation (10 atoms, 36 k-points, 8 steps): 16 s on 4 vCPUs (AMD EPYC 9R45).", "r²SCAN+rVV10 single point with band energies, 2 runs (10 atoms, 36 k-points): 15 s (bands at 30 k-points) and 35 s (bands at 156 k-points) on 4 vCPUs (Intel Xeon 6975P-C).", "r²SCAN+rVV10 single point with band energies (10 atoms, 36 k-points, bands at 76 k-points): 10 s on 16 vCPUs (AMD EPYC).", "Together these used 13 vCPU-minutes."]}}